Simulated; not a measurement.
{"formula": "La2Si2O7", "space_group": "P1", "property": "Seebeck coefficient against doping and temperature", "of": {"carriers": "holes"}, "method": {"name": "Boltzmann equation at a constant relaxation time, on r²SCAN's bands with spin–orbit coupling", "program": "The DFT code and BoltzTraP2 26.3.1"}, "notes": ["BoltzTraP2 interpolated the bands from 109 k-points that symmetry leaves distinct, and misses further points near the edges by about 1 meV.", "Each mass is that of one parabolic band with as many holes and the same conductivity or Seebeck coefficient.", "The values without an axis are for grains of all orientations side by side. In so low a symmetry the axes are the conductivity's principal ones, which are found anew at each doping and temperature.", "While one sign of carrier conducts, the coefficient depends on how the relaxation time changes with energy, and not on its length. The second set of values has scattering in proportion to the density of states, which in doped crystals missed measurements by more, nearly always falling short, and sometimes had the wrong sign.", "Doping only moves the Fermi level in the static crystal's bands, which is crude at 10²¹ per cm³. Phonon drag and polarons are left out, and whether the crystal can be so doped or so heated isn't calculated.", "The remaining notes are on the crystal's structure and ground state.", "The gap in r²SCAN is typically 20 to 30% too narrow, by our tests."], "caution": "Some of these results are doubtful; see the notes after them.", "values": {"net_doping_per_cm3": [1e+18, 1e+19, 1e+20, 1e+21], "seebeck_coefficient_microvolt_per_K": {"300 K": [722, 524, 326, 129], "600 K": [772, 574, 375, 175], "900 K": [806, 607, 409, 211]}, "seebeck_coefficient_with_scattering_by_density_of_states_microvolt_per_K": {"300 K": [677, 479, 283, 102], "600 K": [755, 556, 358, 164], "900 K": [794, 595, 397, 200]}, "seebeck_coefficient_by_axis_microvolt_per_K": {"best conducting": {"300 K": [724, 526, 327, 130], "600 K": [762, 564, 365, 161], "900 K": [785, 586, 388, 185]}, "second": {"300 K": [704, 505, 308, 113], "600 K": [772, 574, 376, 181], "900 K": [816, 618, 420, 224]}, "third": {"300 K": [771, 572, 374, 171], "600 K": [837, 639, 440, 244], "900 K": [882, 684, 485, 289]}}, "conductivity_over_relaxation_time_1e18_per_ohm_m_s": {"300 K": [0.0039, 0.039, 0.38, 3.2], "600 K": [0.0023, 0.023, 0.23, 2.0], "900 K": [0.0016, 0.016, 0.16, 1.5]}, "conductivity_over_relaxation_time_by_axis_1e18_per_ohm_m_s": {"best conducting": {"300 K": [0.0081, 0.081, 0.79, 6.6], "600 K": [0.0046, 0.046, 0.46, 4.0], "900 K": [0.0031, 0.031, 0.3, 2.7]}, "second": {"300 K": [0.0029, 0.029, 0.28, 2.1], "600 K": [0.0016, 0.016, 0.16, 1.3], "900 K": [0.0012, 0.012, 0.12, 1.1]}, "third": {"300 K": [0.00076, 0.0076, 0.076, 0.75], "600 K": [0.00069, 0.0069, 0.069, 0.67], "900 K": [0.00068, 0.0068, 0.068, 0.68]}}, "fermi_level_below_the_valence_band_top_eV": {"300 K": [-0.16, -0.1, -0.04, 0.03], "600 K": [-0.38, -0.26, -0.14, -0.02], "900 K": [-0.62, -0.44, -0.26, -0.07]}, "conductivity_mass_in_electron_masses": {"300 K": [7.2, 7.2, 7.3, 8.9], "600 K": [12, 12, 12, 14], "900 K": [17, 17, 17, 19]}, "seebeck_mass_in_electron_masses": {"300 K": [5.9, 5.9, 5.8, 5.0], "600 K": [4.3, 4.3, 4.3, 3.9], "900 K": [3.7, 3.7, 3.7, 3.5]}, "highest_power_factor_over_relaxation_time_1e10_W_per_m_K2_s": {"300 K": 6.2, "600 K": 6.2, "900 K": 6.5}, "doping_at_that_power_factor_per_cm3": {"300 K": 5e+20, "600 K": 8e+20, "900 K": 1e+21}, "seebeck_coefficient_at_that_power_factor_microvolt_per_K": {"300 K": 191, "600 K": 195, "900 K": 211}, "gap_of_these_bands_eV": 4.99}, "structure": {"cell": {"a": 6.768, "b": 6.952, "c": 6.988, "alpha": 63.68, "beta": 88.03, "gamma": 88.82}, "sites": [["La", "1a", 0, 0, 0], ["La", "1a", 0.0624, 0.5271, 0.481], ["La", "1a", 0.3081, 0.003, 0.4921], ["La", "1a", 0.5745, 0.4412, 0.8538], ["Si", "1a", 0.1111, 0.4818, 0.9661], ["Si", "1a", 0.4614, 0.8725, 0.0539], ["Si", "1a", 0.5766, 0.4371, 0.3561], ["Si", "1a", 0.8082, 0.0183, 0.497], ["O", "1a", 0.0267, 0.6077, 0.0987], ["O", "1a", 0.2397, 0.6227, 0.7421], ["O", "1a", 0.2565, 0.2794, 0.0967], ["O", "1a", 0.3138, 0.9631, 0.857], ["O", "1a", 0.3205, 0.8202, 0.2652], ["O", "1a", 0.3667, 0.3552, 0.4779], ["O", "1a", 0.5556, 0.6257, 0.107], ["O", "1a", 0.6385, 0.0407, 0.01], ["O", "1a", 0.6437, 0.8488, 0.6441], ["O", "1a", 0.6755, 0.2317, 0.3233], ["O", "1a", 0.7085, 0.5079, 0.4982], ["O", "1a", 0.9316, 0.3906, 0.874], ["O", "1a", 0.9541, 0.9165, 0.3747], ["O", "1a", 0.9636, 0.1155, 0.6073]], "relaxed_in": "r²SCAN", "starting_structure": "a guess, made by putting other elements into another crystal's structure, and relaxing or resizing it with learned potentials"}, "ground_state": {"method": "r²SCAN", "program": "dft", "energy_above_hull_meV_per_atom": 18, "magnetic_order": "none"}, "notes_on_the_results": {"notes": ["The holes are so heavy that they may hop rather than move in bands, which the calculation assumes.", "The bands have a gap of 4.99 eV, against a gap of 4.99 eV without spin–orbit coupling. r²SCAN puts empty f bands too low and filled ones too high, so these results would be unreliable if the narrow f bands of La lay near a band edge, which this calculation doesn't tell.", "Within 0.3 eV of their top, the valence bands have maxima at the zone-boundary point k = (0.5, 0.5, 0) (one valley), at a point near k = (−0.32, 0.47, 0.38) (2 valleys, 0.15 eV lower), at a point near k = (0.02, −0.23, 0.22) (2 valleys, 0.29 eV lower) and at a point near k = (0.37, 0.27, 0.22) (2 valleys, with one spin, 0.29 eV lower). Here k is in the reciprocal axes of the conventional cell. Valleys with a barrier of under 15 meV between them count as one. Where the coupling parts the spins, a valley that is named for a point may lie beside it.", "The highest power factor is sought among the dopings of 10¹⁷ to 10²¹ per cm³ that give the coefficient the carriers' own sign, and leave the Fermi level within 0.5 eV of the gap. At 900 K it is still rising at one of those limits.", "The remaining notes are on the crystal's structure and ground state.", "The crystal lies 18 meV per atom above another structure of this formula, in space group P4_1."], "on_the_method": {"known_error": "In our only tests with gaps over 1 eV in r²SCAN, on three oxides and TiCoSb, whose gaps reach 2.2 eV, it fell short of all 14 measured coefficients, typically by a third."}}, "run_times": {"this_property": ["r²SCAN+SOC single point with band energies, 2 runs (22 atoms, 36 k-points): 78 s (bands at 73 k-points) and 79 s (bands at 76 k-points) on 16 vCPUs (AMD EPYC).", "BoltzTraP2, band interpolation and Boltzmann transport (22 atoms, 68 bands, 109 irreducible k-points): 11 s on 4 vCPUs (Intel Xeon).", "BoltzTraP2, band interpolation and search for valleys (22 atoms, 68 bands, 109 irreducible k-points): 2 s on 4 vCPUs (Intel Xeon).", "Together these used 43 vCPU-minutes."]}}